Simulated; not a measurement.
{"formula": "KAgPu2Cl8", "space_group": "P2/m", "property": "relaxed structure and formation energy", "method": {"name": "r²SCAN+rVV10", "program": "dft", "known_error": "On compounds of Pa to Cm in our tests, with or without rVV10, it missed over 50 measured formation enthalpies by 0.07 to 0.08 eV per atom and 147 volumes by 2.2% on average."}, "notes": ["The values with spin–orbit coupling rest on a further run, with no atom moved and the spins started along c. All the others leave it out. With Pa to Cm we haven't tested the coupling's effect on the formation energy against measurement, and it can differ much between functionals and between programs.", "The hull is built from a list of measured and predicted phases of these elements, in the same method. Most of those were relaxed by a learned potential and then loosely by DFT, which in a few left the potential's cell as it was.", "In our tests the cohesive energies of 22 transition metals missed by 0.4 eV per atom on average, and a compound carries its elements' errors in proportion.", "In our tests the cohesive energies of Th to Cm missed by up to 1 eV per atom.", "The density takes Pu's mass number as 244.", "A label such as Cl1 counts that element's sites, in the structure's order.", "The formation energy is relative to bcc K, fcc Ag, distorted δ-Pu (not its usual form, antiferromagnetic in r²SCAN+rVV10, unlike the real metal) and Cl₂ molecules.", "Our list of phases has no other structure of this formula, so none was compared.", "A partly filled 5f shell has several states in r²SCAN, and a calculation can end in one that is up to 0.1 eV per atom above the lowest, with another gap and another ranking of the magnetic orders.", "The moments on plutonium are the spins alone, without the orbital moment, which opposes the spin and is usually as large or larger. The real moments on plutonium, and their order, may be quite different, or they may vanish. With five 5f electrons plutonium's real moment is about 1 μB at most, and with six it is zero, so a larger spin here doesn't mean a larger real moment.", "Plutonium has no stable isotope, so this crystal is radioactive.", "With spin–orbit coupling a gap in r²SCAN+rVV10 is usually too narrow, so it needn't be nearer the real one than the gap without.", "r²SCAN+rVV10 can choose the wrong magnetic order, or give one to a crystal that really has none."], "structure": {"cell": {"a": 6.44, "b": 8.572, "c": 6.398, "beta": 93.37}, "sites": [["K", "1a", 0, 0, 0], ["Ag", "1b", 0, 0.5, 0], ["Pu", "2l", 0.5, 0.2569, 0.5], ["Cl", "2m", 0.2723, 0, 0.6232], ["Cl", "2n", 0.2663, 0.5, 0.6434], ["Cl", "4o", 0.2567, 0.2748, 0.1495]], "relaxed_in": "r²SCAN+rVV10", "before_relaxation": {"source": "a calculated one from the Alexandria database", "space_group": "P2/m", "cell": {"a": 6.64, "b": 8.502, "c": 6.803, "beta": 95}, "sites": [["K", "1a", 0, 0, 0], ["Ag", "1b", 0, 0.5, 0], ["Pu", "2l", 0.5, 0.2564, 0.5], ["Cl", "2m", 0.2922, 0, 0.6383], ["Cl", "2n", 0.287, 0.5, 0.6475], ["Cl", "4o", 0.2433, 0.2759, 0.1748]]}}, "values": {"formation_energy_eV_per_atom": -2.101, "energy_above_hull_meV_per_atom": 88, "cohesive_energy_eV_per_atom": 3.93, "band_gap_eV": 1.09, "gap_is_direct": true, "least_direct_gap_eV": 1.09, "density_g_per_cm3": 4.33, "volume_Å3_per_atom": 29.38, "magnetic_order": "antiferromagnetic", "kind_of_order_is_decided_in_this_method": true, "net_moment_μB_per_formula_unit": 0.0, "formation_energy_with_spin_orbit_eV_per_atom": -2.082, "band_gap_with_spin_orbit_eV": 0.9, "dimensions_of_bonding": 3, "is_polar": false, "nearest_neighbours_Å": {"Pu–Cl": 2.66, "Ag–Cl": 2.68, "K–Cl": 3.0}, "neighbours": {"K": "6 Cl (4 at 3.00 and 2 at 3.06 Å) [KCl₆ octahedron, angles 77 to 103°]", "Ag": "6 Cl (4 at 2.68 and 2 at 2.93 Å) [AgCl₆ octahedron, angles 84 to 96°]", "Pu": "6 Cl (2 at 2.66, 2 at 2.76 and 2 at 2.79 Å) [PuCl₆ octahedron, angles 75 to 101°]", "Cl1": "2 Pu at 2.79 Å (105° apart) and 1 K at 3.06 Å", "Cl2": "2 Pu at 2.76 Å and 1 Ag at 2.93 Å", "Cl3": "1 Pu at 2.66 Å, 1 Ag at 2.68 Å and 1 K at 3.00 Å"}, "lowest_mixture_of_other_formulas": [{"formula": "PuCl3", "space_group": "P6_3/m", "share_of_atoms": 0.5, "formation_energy_eV_per_atom": -2.514, "structure_is_from": "the Materials Project"}, {"formula": "K2PuCl5", "space_group": "Pnma", "share_of_atoms": 0.333, "formation_energy_eV_per_atom": -2.459, "structure_is_from": "the Materials Project"}, {"formula": "AgCl", "space_group": "Fm-3m", "share_of_atoms": 0.167, "formation_energy_eV_per_atom": -0.673, "structure_is_from": "the Materials Project"}], "energy_above_that_mixture_meV_per_atom": 88}, "notes_on_the_results": {"notes": ["DFT reaches this structure both by itself and after a learned potential has taken the relaxation's first steps. No distortion of lower symmetry was looked for, except any that an order of spins or orbitals brings, so the crystal may be unstable against one.", "Through its 6 Cl, Ag shares corners with 8 Pu. Through its 6 Cl, Pu shares edges with 2 Pu, and corners with 4 Ag. That count leaves out K.", "The band gap is direct, at the zone-boundary point k = (0.5, 0, 0). The valence bands are as high at the zone-boundary point k = (0, 0.5, 0), to within 0.01 eV. r²SCAN puts the filled 5f levels of plutonium too high and the empty ones too low, so the real gap may be much wider than r²SCAN's, as it was by 1.5 to 2 eV in our tests of three dioxides. Here k is in the reciprocal axes of the conventional cell."]}, "run_times": {"relaxation_and_ground_state": ["The learned potential PET-OMat, first guess at the structure, which DFT may not use (12 atoms): 12 s on 4 vCPUs (AMD EPYC).", "r²SCAN+rVV10 single point, 5 runs (12 atoms, spin-polarised): from 79 s (32 k-points, light settings) to 2.0 min (36 k-points) on 4 vCPUs (Intel Xeon), summing to 8.5 min.", "r²SCAN+rVV10 single point, 18 runs (spin-polarised): from 17 s (24 atoms, 16 k-points, light settings) to 2.0 min (12 atoms, 108 k-points) on 16 vCPUs, summing to 16 min.", "r²SCAN+rVV10 relaxation, 3 runs (12 atoms, spin-polarised): from 67 s (60 k-points, 2 steps) to 8.7 min (60 k-points, 19 steps) on 16 vCPUs (Intel Xeon), summing to 12 min.", "r²SCAN+rVV10 single point with band energies, 3 runs (12 atoms, spin-polarised): from 65 s (3×3×3 k-mesh, bands at 12 k-points) to 2.5 min (108 k-points, bands at 90 k-points) on 16 vCPUs (Intel Xeon), summing to 5.2 min.", "r²SCAN+rVV10+SOC single point with band energies, 2 runs (12 atoms, 3×3×3 k-mesh): 4.8 min (bands at 12 k-points) and 17 min (with a search for the band edges over many further k-points) on 16 vCPUs (Intel Xeon).", "Together these used 15 vCPU-hours."]}}